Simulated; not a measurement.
{"formula": "C11H12Cl3NO3", "space_group": "P-1", "property": "spin–orbit splittings at the band edges", "method": {"name": "r²SCAN with spin–orbit coupling", "program": "dft", "known_error": "In our tests on 11 semiconductors with no atom heavier than tellurium, r²SCAN's split-off energies were typically 5% under the measured ones (in Carrier and Wei, arXiv:cond-mat/0403409), while its gaps are usually too narrow, and its spin splittings have had only one test against measurement (Sakano et al., arXiv:1205.3005)."}, "notes": ["The bands, and so the gap, were made self-consistent with spin–orbit coupling, with no atom moved.", "The crystal has an inversion, which with time reversal keeps every level twofold, so no band's spins are split.", "Coordinates of k are in the reciprocal axes of the conventional cell.", "The remaining notes are on the crystal's structure and ground state.", "In a crystal of molecules, the gap in r²SCAN+rVV10 was typically 35 to 45% narrower than by G₀W₀ in our tests."], "values": {"r²SCAN_gap_without_the_coupling_eV": 3.91, "r²SCAN_gap_with_the_coupling_eV": 3.91, "valence_top_at": "zone-boundary point k = (0.5, 0.5, 0.5)", "conduction_bottom_at": "near k = (0.46, 0.04, −0.17)", "valence_spin_splitting_meV": 0, "valence_spin_splitting_coefficient_α_eV_Å": 0, "conduction_spin_splitting_meV": 0, "conduction_spin_splitting_coefficient_α_eV_Å": 0}, "structure": {"cell": {"a": 6.332, "b": 9.497, "c": 11.324, "alpha": 89.87, "beta": 77.06, "gamma": 84.54}, "sites": [["C", "2i", 0.0306, 0.3985, 0.265], ["C", "2i", 0.0994, 0.2985, 0.4505], ["C", "2i", 0.1222, 0.6838, 0.4967], ["C", "2i", 0.1131, 0.4432, 0.1362], ["C", "2i", 0.1913, 0.5848, 0.682], ["C", "2i", 0.1752, 0.3396, 0.3321], ["C", "2i", 0.1927, 0.2208, 0.0204], ["C", "2i", 0.2341, 0.5758, 0.1313], ["C", "2i", 0.2677, 0.6259, 0.5633], ["C", "2i", 0.3177, 0.0267, 0.8847], ["C", "2i", 0.4343, 0.0559, 0.7556], ["H", "2i", -0.0271, 0.4676, 0.0954], ["H", "2i", 0.1269, 0.6602, 0.186], ["H", "2i", 0.1435, 0.0299, 0.8903], ["H", "2i", 0.1817, 0.7169, 0.4046], ["H", "2i", 0.213, 0.2506, 0.5012], ["H", "2i", 0.1939, 0.6866, 0.9897], ["H", "2i", 0.3049, 0.5429, 0.7355], ["H", "2i", 0.3479, 0.3224, 0.2906], ["H", "2i", 0.3791, 0.9223, 0.9094], ["H", "2i", 0.3773, 0.5534, 0.17], ["H", "2i", 0.425, 0.3471, 0.0372], ["H", "2i", 0.441, 0.6152, 0.5236], ["O", "2i", 0.0025, 0.1963, 0.0299], ["O", "2i", 0.3071, 0.6184, 0.0101], ["O", "2i", 0.3639, 0.1288, 0.9639], ["N", "2i", 0.2618, 0.3335, 0.0634], ["Cl", "2i", 0.2781, 0.9642, 0.2602], ["Cl", "2i", 0.3517, 0.233, 0.7175], ["Cl", "2i", 0.3572, 0.9333, 0.6588]], "relaxed_in": "r²SCAN+rVV10", "starting_structure": "a measured one from the Crystallography Open Database"}, "ground_state": {"method": "r²SCAN+rVV10", "program": "dft", "energy_above_hull_meV_per_atom": 272, "magnetic_order": "none"}, "notes_on_the_results": {"notes": ["Without the coupling, neither edge is a threefold level that lies clear of the other bands, so no split-off energy is given.", "The remaining notes are on the crystal's structure and ground state.", "Its volume ends 6% smaller than in the measured structure from which it began. The calculation leaves out thermal and zero-point expansion."]}, "run_times": {"this_property": ["r²SCAN single point, 2 runs (60 atoms): 7 s (16 k-points) and 19 s (72 k-points) on 16 vCPUs (Intel Xeon).", "r²SCAN single point with band energies, 3 runs (60 atoms, 16 k-points): from 12 s (bands at 37 k-points) to 33 s (bands at 95 k-points) on 16 vCPUs (Intel Xeon), summing to 73 s.", "r²SCAN+SOC single point with band energies (60 atoms, 16 k-points, with a search for the band edges over many further k-points): 23 s on 16 vCPUs (Intel Xeon).", "Together these used 33 vCPU-minutes."]}}